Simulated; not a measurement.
{"formula": "C2H5KN3O3PS2", "space_group": "P-1", "property": "band gap under pressure", "method": {"name": "r²SCAN+rVV10, from cells of slightly less and more volume with the shape and atoms relaxed, at 0 K", "program": "dft", "known_error": "In our tests of r²SCAN on nine mostly stiff crystals without moments, the gap's dE/d ln V was on average 1.0 eV from the measured one and its dE/dP 7 meV per GPa, though a soft crystal's error per GPa can be many times that."}, "notes": ["The remaining notes are on the crystal's structure and ground state.", "The gap in r²SCAN+rVV10 is typically 20 to 30% too narrow, by our tests."], "caution": "Some of these results are doubtful; see the notes after them.", "structure": {"cell": {"a": 6.591, "b": 6.744, "c": 10.273, "alpha": 89.79, "beta": 75.93, "gamma": 81.79}, "sites": [["K", "2i", 0.1599, 0.3774, 0.2155], ["C", "2i", 0.2089, 0.9686, 0.6238], ["C", "2i", 0.3056, 0.2896, 0.53], ["P", "2i", 0.4112, 0.1792, 0.761], ["O", "2i", 0.114, 0.8267, 0.6131], ["O", "2i", 0.2965, 0.4063, 0.4378], ["O", "2i", 0.4178, 0.6853, 0.8929], ["N", "2i", 0.1831, 0.1377, 0.5499], ["N", "2i", 0.3446, 0.9666, 0.7042], ["N", "2i", 0.4332, 0.3008, 0.614], ["H", "2i", 0.078, 0.1402, 0.4902], ["H", "2i", 0.3385, 0.5715, 0.9058], ["H", "2i", 0.3536, 0.8457, 0.7658], ["H", "2i", 0.3883, 0.7512, 0.9817], ["H", "2i", 0.4664, 0.5924, 0.4065], ["S", "2i", 0.1665, 0.3106, 0.9014], ["S", "2i", 0.3103, 0.8688, 0.1988]], "relaxed_in": "r²SCAN+rVV10", "starting_structure": "a calculated one from the Materials Project"}, "values": {"gap_slope_with_pressure_meV_per_GPa": -11.3, "gap_slope_with_log_volume_eV": 0.16, "least_direct_gap_slope_with_log_volume_eV": 0.61, "hydrostatic_bulk_modulus_GPa": 13.9}, "ground_state": {"method": "r²SCAN+rVV10", "program": "dft", "energy_above_hull_meV_per_atom": 96, "band_gap_eV": 3.86, "magnetic_order": "none"}, "notes_on_the_results": {"notes": ["With 2% less and more volume (steps of 0.02 in ln V), and the shape and atoms relaxed, the pressure changes by +0.30 and −0.26 GPa, which is a bulk modulus of 13.9 GPa. Each 1% of volume changes a by 0.23%, b by 0.36% and c by 0.26%, and the angles too.", "The r²SCAN+rVV10 gap changes by −7 meV when squeezed and by 0 meV when stretched, so dE/d ln V is 0.16 eV and dE/dP is −11.3 meV per GPa. The two sides differ, so that slope is rough.", "The least direct gap changes by −14 meV when squeezed and by +10 meV when stretched, so its dE/d ln V is 0.61 eV and its dE/dP is −43.7 meV per GPa.", "A slope of under 1 eV in the volume is within the method's error, so even its sign is unsure."]}, "run_times": {"this_property": ["r²SCAN+rVV10 relaxation in a fixed cell, 11 runs (34 atoms, 90 k-points): from 28 s (4 steps) to 77 s (7 steps) on 16 vCPUs (AMD EPYC), summing to 8.7 min.", "r²SCAN+rVV10 single point with band energies, 3 runs (34 atoms, 24 k-points, bands at 47 k-points): 10 to 13 s each on 16 vCPUs, summing to 33 s.", "Together these used 2.5 vCPU-hours."]}}